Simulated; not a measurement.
{"formula": "MnSnF6", "space_group": "R-3", "property": "magnetic ground state among collinear orders", "method": {"name": "r²SCAN+U (U = 1.7 eV on Mn)", "program": "dft", "known_error": "On oxides and halides with a U in our tests, it told rightly whether a magnet has a net moment or is an antiferromagnet in 158 of 184, missed measured ordered moments by 0.3 μB on average, and gave an order to 10 of 11 that really have none. Its competing phases and elements may have used any of our builds. Put on one zero, their energies agreed within 0.13 meV per atom in nine of ten, but about one magnetic run in fifty ended in another state."}, "notes": ["The moments are spins alone, and a site's is that within a sphere whose radius is about 0.4 of its atom's shortest bond.", "The values with spin–orbit coupling rest on a further run, with no atom moved and the spins started along c. All the others leave it out.", "In our tests on five chlorides and bromides, the gap in r²SCAN with a U was up to 1.5 eV too narrow. We have tested no fluoride, whose gap may be several eV too narrow."], "caution": "Some of these results are doubtful; see the notes after them.", "values": {"magnetic_order": "antiferromagnetic", "kind_of_order_is_decided_in_this_method": true, "net_moment_μB_per_formula_unit": 0.0, "site_moments_μB": {"Mn": [4.27, -4.27]}, "with_spin_orbit": {"sizes_of_spin_moments_μB": {"Mn": 4.27}}, "without_it_on_the_same_k_points": {"sizes_of_spin_moments_μB": {"Mn": 4.27}}, "list_of_orders": [{"order": "the ground state's order (spins opposed in 2/3 of the Mn–Mn pairs at 5.29 Å and 2/3 at 5.67 Å)", "energy_meV_per_magnetic_atom": -2.8}, {"order": "spins opposed in none of the Mn–Mn pairs at 5.29 Å and all at 5.67 Å", "energy_meV_per_magnetic_atom": -2.5}, {"order": "spins opposed in 2/3 of the Mn–Mn pairs at 5.29 Å and 1/3 at 5.67 Å", "energy_meV_per_magnetic_atom": -1.9}, {"order": "parallel spins", "energy_meV_per_magnetic_atom": 0}]}, "structure": {"cell": {"a": 5.292, "c": 14.322}, "sites": [["Mn", "3a", 0, 0, 0], ["Sn", "3b", 0, 0, 0.5], ["F", "18f", 0.0119, 0.3845, 0.2468]], "relaxed_in": "r²SCAN+U (U = 1.7 eV on Mn)", "starting_structure": "a calculated one from the Open Quantum Materials Database"}, "ground_state": {"method": "r²SCAN+U", "program": "dft", "energy_above_hull_meV_per_atom": 0}, "notes_on_the_results": {"notes": ["By their coarse meshes of k-points, the list's energies can be several meV off.", "The crystal's relaxation began in space group P-1 with 8 atoms in the primitive cell, and ended within 0.03 Å of the higher symmetry of space group R-3.", "Spins are opposed in 2/3 of the Mn–Mn pairs at 5.29 Å and in 2/3 at 5.67 Å. The spins form alternating (012) layers, 3.9 Å apart.", "This is the lowest state found from eight collinear starts. The list's distances and energies, per Mn, are from rougher runs with fewer k-points, on the structure relaxed from parallel spins. With the two compared states relaxed and with the full k-points, this state lies 2.8 meV per Mn below parallel spins."]}}